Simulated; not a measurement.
{"formula": "CaMn3V4O12", "space_group": "C2/m", "property": "band gap", "method": {"name": "HSE06, without phonons or spin–orbit coupling", "program": "dft"}, "notes": ["HSE06 exaggerates a metal's splitting of the spins, and can make a half-metal of one that really has no such gap, or no moments.", "The calculation keeps the crystal's symmetry, so it could miss a gap that needs orbitals or charges to order, or atoms to pair.", "The remaining notes are on the crystal's structure and ground state.", "r²SCAN+U can choose the wrong magnetic order, or give one to a crystal that really has none.", "With a U, an order of the d orbitals can distort a crystal far more than it really does."], "caution": "Some of these results are doubtful; see the notes after them.", "structure": {"cell": {"a": 10.417, "b": 7.455, "c": 7.36, "beta": 134.71}, "sites": [["Ca", "2a", 0, 0, 0], ["Mn", "2b", 0, 0.5, 0], ["Mn", "2c", 0, 0, 0.5], ["Mn", "2d", 0, 0.5, 0.5], ["V", "4e", 0.25, 0.25, 0], ["V", "4f", 0.25, 0.25, 0.5], ["O", "4i", 0.3083, 0, 0.129], ["O", "4i", 0.3106, 0, 0.4938], ["O", "8j", 0.0026, 0.1786, 0.3067], ["O", "8j", 0.1824, 0.3032, 0.1745]], "relaxed_in": "r²SCAN+U (U = 1.7 eV on Mn and 1 eV on V)", "starting_structure": "a calculated one from the Materials Project"}, "values": {"band_gap_eV": 0.0, "gap_of_one_spin_eV": 4.61, "sizes_of_the_largest_moments_within_atomic_spheres_μB": {"Mn": 3.77, "V": 1.43}}, "ground_state": {"method": "r²SCAN+U", "program": "dft", "energy_above_hull_meV_per_atom": 25, "band_gap_eV": 0.0, "magnetic_order": "ferromagnetic", "kind_of_order_is_decided_in_this_method": false}, "notes_on_the_results": {"notes": ["The bands touch, cross or nearly do, so any gap is under 0.05 eV.", "The band edges aren't followed once the gap has closed, so how far the bands overlap or have crossed is unknown.", "It is a half-metal in HSE06: the minority spin has a gap of 4.61 eV, with the Fermi level about 3.2 eV above the gap's lower edge.", "In r²SCAN+U it is a half-metal too.", "The remaining notes are on the crystal's structure and ground state.", "The crystal's relaxation began in space group Im-3 with 20 atoms in the primitive cell, and didn't keep that symmetry.", "The crystal comes out as a metal with its U, which suits insulators: a U favours moments, and an order of charges or orbitals that would open a gap can be missed."], "on_the_method": {"known_error": "In our tests HSE06 and r²SCAN disagreed on which magnets are half-metals, as on Co₂MnSi and Co₂FeSi, and we have no test of one spin's gap against measurement."}}, "run_times": {"this_property": ["HSE06 single point with band energies, 2 runs (20 atoms, 100 k-points, bands at 10 k-points, spin-polarised): 14 to 22 min each on 16 vCPUs (AMD EPYC).", "PBEsol+U single point, 2 runs (20 atoms, 16 k-points, spin-polarised): 10 to 16 s each on 4 vCPUs (AMD EPYC).", "PBEsol+U search for the lowest filling of the orbitals (20 atoms, 16 k-points, spin-polarised, light settings): 2.6 min on 4 vCPUs (AMD EPYC).", "Together these used 9.8 vCPU-hours."]}}